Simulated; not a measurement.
{"formula": "MgCm2VO6", "space_group": "C2/m", "property": "magnetic ground state among collinear orders", "method": {"name": "r²SCAN+U (U = 1 eV on V)", "program": "dft", "known_error": "On oxides and halides with a U in our tests, it told rightly whether a magnet has a net moment or is an antiferromagnet in 158 of 184, missed measured ordered moments by 0.3 μB on average, and gave an order to 10 of 11 that really have none."}, "notes": ["The moments are spins alone, and a site's is that within a sphere whose radius is about 0.4 of its atom's shortest bond.", "A label such as O1 counts that element's sites, in the structure's order.", "The values with spin–orbit coupling rest on a further run, with no atom moved and the spins started along c. All the others leave it out.", "Nearly all the compounds of Cm from which the hull is built are copies of like elements' compounds, so a missing competing phase is likelier than usual.", "In our tests on oxides, the gap in r²SCAN with a U missed measured ones by 0.5 eV on average, and was about as often too wide as too narrow.", "With a U, an order of the d orbitals can distort a crystal far more than it really does."], "caution": "Some of these results are doubtful; see the notes after them.", "values": {"magnetic_order": "ferrimagnetic", "kind_of_order_is_decided_in_this_method": true, "net_moment_μB_per_formula_unit": 1.0, "magnetisation_T": 0.1, "site_moments_μB": {"Cm": [6.41, -6.41], "V": 0.78, "O1": -0.03}, "with_spin_orbit": {"sizes_of_spin_moments_μB": {"Cm": 6.23, "V": 0.78}, "net_spin_moment_μB_per_formula_unit": 1.0}, "without_it_on_the_same_k_points": {"sizes_of_spin_moments_μB": {"Cm": 6.41, "V": 0.78}, "net_spin_moment_μB_per_formula_unit": 1.0}, "list_of_orders_from_another_structure_or_filling": [{"order": "spins opposed in all of the Cm–V pairs at 3.25 Å, 2/3 of the Cm–Cm pairs at 3.85 Å and 2/3 at 5.39 Å", "energy_meV_per_magnetic_atom": -15.6}, {"order": "spins opposed in all of the Cm–V pairs at 3.25 Å, all of the Cm–Cm pairs at 3.85 Å and all at 5.39 Å", "energy_meV_per_magnetic_atom": -14.4}, {"order": "spins opposed in all of the Cm–V pairs at 3.25 Å, 1/3 of the Cm–Cm pairs at 3.85 Å and 1/3 at 5.39 Å", "energy_meV_per_magnetic_atom": -14.4}, {"order": "the ground state's order (spins opposed in half of the Cm–V pairs at 3.25 Å, all of the Cm–Cm pairs at 3.85 Å and none at 5.39 Å)", "energy_meV_per_magnetic_atom": -13.6}, {"order": "Cm opposed to V (spins opposed in all of the Cm–V pairs at 3.25 Å, none of the Cm–Cm pairs at 3.85 Å and none at 5.39 Å)", "energy_meV_per_magnetic_atom": -11.0}, {"order": "parallel spins", "energy_meV_per_magnetic_atom": 0}]}, "structure": {"cell": {"a": 9.441, "b": 5.478, "c": 5.529, "beta": 125.81}, "sites": [["Mg", "2a", 0, 0, 0], ["Cm", "4i", 0.2501, 0, 0.77], ["V", "2d", 0, 0.5, 0.5], ["O", "4i", 0.2645, 0, 0.3595], ["O", "8j", 0.0558, 0.2536, 0.801]], "relaxed_in": "r²SCAN+U (U = 1 eV on V)", "starting_structure": "a guess, made by putting other elements into another crystal's structure, with its cell estimated from like compounds, by learned potentials and a fit to DFT's volumes"}, "ground_state": {"method": "r²SCAN+U", "program": "dft", "energy_above_hull_meV_per_atom": 11}, "notes_on_the_results": {"notes": ["By their coarse meshes of k-points, the list's energies can be several meV off.", "The runs in the list of orders had another structure, spin state or filling of the orbitals than the ground state, so their energies don't measure the coupling of its spins.", "The crystal's relaxation began in space group R-3 with 10 atoms in the primitive cell, and didn't keep that symmetry.", "Spins are opposed in half of the Cm–V pairs at 3.27 Å and in half at 3.34 Å. The pairs that O bridges at over 140° are Cm–O–Cm at 5.48 Å (153 to 154°), all parallel.", "This is the lowest state found from ten collinear starts. The list's distances and energies, per Cm or V atom, are from rougher runs with fewer k-points, on the structure to which parallel spins first relaxed. With the two compared states relaxed and with the full k-points, this state lies 9.4 meV per Cm or V atom below parallel spins. The order that is lowest in the list ends 4.1 meV per Cm or V atom above this one. The list leaves out further states, from −7.9 up.", "Parallel spins gain 29 meV per Cm or V atom by a distortion that changes the crystal's symmetry, to which an opposed order led, and the comparison allows for that.", "The electrons with a U may settle in several states, and this is the lowest that a search found in this cell. The orbitals with a U have less symmetry than the starting structure, and the atoms were free to follow."]}}